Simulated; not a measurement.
{"formula": "SnTe2S6", "space_group": "C2/m", "property": "surface energy and band edges", "of": {"face": "(4 0 -1)", "termination": "S, with Te at 0.94 Å beneath it as cut"}, "method": {"name": "r²SCAN+rVV10 on a slab, with HSE06 for the band edges that are marked so", "program": "dft", "known_error": "In our tests on ten faces, ionisation energies were on average 0.4 eV off in HSE06 and 0.8 in r²SCAN, and up to 1.1 and 1.7 too low (MgO), and seven faces' affinities 0.3 and 0.4 eV off on average, and up to 0.9 and 1.2; the surface energy is untested."}, "notes": ["Layers, chains or molecules can stay where the learned potential left them, with forces under the limit, so the outer atoms' moves are unsure.", "The cut isn't flat, but goes round some atoms.", "The cut breaks 3.4 Te–S (2.89 Å) bonds per nm², for the two new faces together.", "The slab is bare and stoichiometric. A learned potential (PET-OMat) chose its cut and starting positions, from which r²SCAN+rVV10 relaxed it, with its middle held. A reconstruction may have been missed.", "The values leave out spin–orbit coupling.", "The remaining notes are on the crystal's structure and ground state.", "Without spin–orbit coupling, a narrow gap in r²SCAN+rVV10 of a compound of Sb, Te, Hg or Tl can be too wide as well as too narrow."], "values": {"surface_energy_J_per_m2": 0.23, "ionisation_energy_eV": 5.8, "electron_affinity_eV": 4.92, "ionisation_energy_hse06_eV": 6.0, "electron_affinity_hse06_eV": 4.79, "gap_at_face_eV": 0.88, "tensile_surface_stress_averaged_over_directions_N_per_m": 0.2, "outer_atoms_move_out_from_slab_middle_A": {"S": -0.01}}, "structure": {"cell": {"a": 16.111, "b": 3.753, "c": 7.366, "beta": 100.21}, "sites": [["Sn", "2a", 0, 0, 0], ["Te", "4i", 0.3361, 0, 0.6772], ["S", "4i", 0.1585, 0, 0.0524], ["S", "4i", 0.1547, 0, 0.5658], ["S", "4i", 0.4973, 0, 0.7528]], "relaxed_in": "r²SCAN+rVV10", "starting_structure": "a calculated one from the Alexandria database", "slab": {"atoms": 45, "thickness_A": 18.9, "surface_cell": {"a": 3.75, "b": 15.6, "gamma": 83.1}}}, "ground_state": {"method": "r²SCAN+rVV10", "program": "dft", "energy_above_hull_meV_per_atom": 63, "magnetic_order": "none"}, "run_times": {"this_property": ["The learned potential PET-OMat, first guess at the structure, which DFT may not use (9 atoms): 15 s on 4 vCPUs (AMD EPYC).", "The learned potential PET-OMat, screening and relaxations of candidate slabs, 3 runs (at most 128 atoms): from 30 s (1 face) to 6.0 min (16 faces) on 16 vCPUs, summing to 7.6 min.", "r²SCAN+rVV10 relaxation in a fixed cell, 6 runs (cell with vacuum): from 25 s (27 atoms, 18 k-points, 7 steps) to 56 s (45 atoms, 12 k-points, 5 steps) on 16 vCPUs (Intel Xeon), summing to 3.6 min.", "r²SCAN+rVV10 single point, 7 runs (cell with vacuum): from 12 s (27 atoms, 32 k-points) to 56 s (45 atoms, 16 k-points) on 16 vCPUs, summing to 3.2 min.", "r²SCAN+rVV10 single point, 5 runs: from 21 s (9 atoms, 144 k-points) to 33 s (27 atoms, 10 k-points, cell with vacuum) on 4 vCPUs (Intel Xeon), summing to 2.0 min.", "r²SCAN+rVV10 single point with band energies, 3 runs (cell with vacuum): from 51 s (27 atoms, 32 k-points, bands at 26 k-points) to 1.8 min (45 atoms, 16 k-points, bands at 24 k-points) on 16 vCPUs (Intel Xeon), summing to 3.9 min.", "r²SCAN+rVV10 single point with band energies, 2 runs (9 atoms, bands at 1 k-point): 21 s (80 k-points) and 23 s (96 k-points) on 4 vCPUs (Intel Xeon).", "HSE06 single point with band energies (9 atoms, 80 k-points, bands at 7 k-points): 22 s on 16 vCPUs (AMD EPYC).", "HSE06 single point, 3 runs (cell with vacuum): from 20 s (18 atoms, 15 k-points) to 1.9 min (27 atoms, 10 k-points) on 16 vCPUs, summing to 3.4 min.", "Together these used 6.1 vCPU-hours.", "These runs were for 3 cuts of its faces together."]}}